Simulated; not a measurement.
{"material": "amorphous Hf₅₀Ti₅₀ oxide", "family": "amorphous high-κ oxides", "design": {"base": "Hf", "second": "Ti", "second_percent": 50, "third": null, "third_percent": 0, "fourth": null, "fourth_percent": 0, "nitrogen": 0}, "nominal_atomic_percent": {"Hf": 16.67, "O": 66.67, "Ti": 16.67}, "method": "One cell of this glass, which learned potentials quenched from the melt and DFT then relaxed. One cell's values scatter about the glass's. Springs kept the hot anions from pairing. So fast a quench leaves more disorder than a real glass has, and the composition may really crystallise or unmix. VASP then calculated the cells in r²SCAN+rVV10 at one k-point, without spin. A cell counts as relaxed if no force is over 0.15 eV/Å. A learned potential proposes how the ions follow a strain or a field, and directions in which it slides are pinned. That can leave one cell's modulus a fifth too high. The moduli are Voigt's averages, an upper bound. Neighbours are counted within 1.32 times the cation's usual distance to its three nearest anions, and their means are over the cations. The mean bond length averages each kind of bond's median. The formation energy is from the elements' crystals and molecules, whose runs had their own cutoff and k-meshes, with no correction. The electrons' responses are plain r²SCAN's. The spectrum is of independent electrons on a finer mesh, with the empty bands raised by HSE06's shift. Tauc's line is fitted where α is 30,000 to 200,000 per cm, and no gap is given where it ends well below the cells' lowest transitions. The index is at 633 nm, from ε∞ in a finite field, with that spectrum's dispersion.", "check_against_measurements": {"summary": "Against measurements on dense films and bulk glasses of oxides and oxynitrides, this method's mean error, and its root-mean-square error in a change, were: density 1% low and 5% (45 cases); Young's modulus 18% low and 21% (29 cases); index 1% high and 3% (34 cases); dielectric constant κ 3% low and 37% (76 cases); Tauc gap 13% low and 23% (31 cases, and 1 with no value). Over amorphous materials of all sorts, they were 1% high and 2% for 50 bond lengths, and 1% high and 13% for 53 coordination numbers. No formation energy or thermal conductivity was compared.", "properties": {"density": {"bar": "met", "least_change_taken_as_resolved": "12%"}, "Young's modulus": {"bar": "missed, with an error in a change of 21% (23% among films), against a bar of 11% and 64% for predicting no change", "least_change_taken_as_resolved": "26%"}, "refractive index": {"bar": "missed, with an error in a change of 4.1% among films, against a bar of 3.5% and 19% for predicting no change", "least_change_taken_as_resolved": "7%"}, "dielectric constant κ": {"bar": "missed, with an error in a change of 37% (45% among films), against a bar of 15% and 90% for predicting no change", "least_change_taken_as_resolved": "57%"}, "Tauc gap": {"bar": "missed, with an error in a change of 23%, against a bar of 9% and 39% for predicting no change", "least_change_taken_as_resolved": "26%"}, "mean bond length": {"bar": "missed, with an error in a change of 2.7% among films, against a bar of 2% and 22% for predicting no change", "least_change_taken_as_resolved": "4%"}, "mean coordination number": {"bar": "missed, with an error in a change of 13% (15% among films), against a bar of 10% and 69% for predicting no change", "least_change_taken_as_resolved": "17%"}}}, "atoms_in_the_cell": {"Hf": 17, "O": 68, "Ti": 17}, "density_g_per_cm3": 6.889, "youngs_modulus_gpa": 122.582, "mean_coordination": 6.059, "mean_bond_length_angstrom": 2.042, "formation_energy_ev_per_atom": -3.503, "static_dielectric_constant": 24.933, "refractive_index": 2.255, "tauc_gap_ev": 4.119, "bulk_modulus_gpa": 102.924, "shear_modulus_gpa": 47.093, "electronic_dielectric_constant": 4.853, "hse06_gap_between_levels_at_gamma_ev": 4.171, "failures": [], "structure_from_the_learned_potential": {"cubic_cell_side_angstrom": 10.615, "positions_angstrom": {"Hf": [[2.372, 3.991, 5.796], [6.032, 7.39, 4.679], [8.713, 7.476, 2.516], [8.431, 4.45, 4.269], [6.865, 4.917, 7.291], [7.997, 0.025, 1.224], [0.018, 8.698, 0.094], [5.734, 2.027, 6.061], [5.208, 9.347, 2.017], [4.216, 6.04, 1.719], [4.227, 3.509, 8.758], [6.491, 3.772, 0.88], [0.449, 9.35, 4.912], [1.617, 6.202, 8.641], [9.031, 7.636, 7.279], [6.25, 7.38, 9.96], [8.079, 2.108, 8.872]], "O": [[10.365, 8.858, 6.647], [9.423, 9.197, 1.611], [6.524, 0.596, 8.816], [9.705, 5.815, 3.353], [1.699, 7.423, 10.282], [3.589, 4.094, 4.244], [1.615, 9.888, 9.085], [9.617, 3.457, 5.762], [4.015, 3.055, 6.769], [7.17, 8.963, 2.599], [3.821, 10.347, 0.712], [9.925, 2.561, 9.897], [5.165, 2.646, 10.396], [7.316, 8.445, 5.97], [4.194, 9.823, 9.035], [2.574, 4.481, 9.569], [4.556, 0.154, 6.588], [9.121, 8.794, 4.196], [5.65, 6.005, 6.015], [6.894, 3.625, 5.502], [2.803, 1.959, 2.219], [1.627, 9.517, 0.98], [1.283, 5.255, 4.731], [9.945, 0.595, 5.222], [7.71, 2.026, 0.292], [3.115, 7.667, 8.403], [4.845, 7.376, 3.01], [10.597, 5.069, 9.387], [5.143, 5.404, 8.398], [1.447, 2.29, 5.131], [7.318, 6.26, 3.659], [9.539, 1.309, 7.812], [7.112, 0.44, 6.077], [1.55, 1.801, 10.241], [5.003, 1.709, 4.261], [6.272, 3.014, 7.98], [9.738, 1.278, 1.576], [9.868, 7.571, 9.2], [5.677, 5.566, 0.285], [2.248, 9.931, 5.878], [0.353, 3.929, 1.229], [10.166, 6.838, 1.069], [9.65, 10.425, 10.053], [1.393, 1.166, 7.574], [5.68, 8.048, 8.062], [0.892, 0.134, 3.275], [8.506, 5.761, 6.218], [1.048, 7.842, 3.758], [7.674, 3.619, 2.511], [7.692, 6.353, 8.742], [5.963, 0.617, 1.514], [8.035, 9.154, 8.291], [6.416, 9.33, 0.118], [8.153, 0.654, 3.304], [2.348, 5.799, 2.043], [4.959, 4.121, 2.156], [5.728, 9.564, 4.308], [4.38, 7.785, 0.507], [7.769, 7.099, 0.662], [9.84, 3.066, 3.316], [0.166, 6.321, 7.186], [8.521, 3.946, 8.13], [4.181, 8.011, 5.7], [3.499, 9.915, 3.242], [8.34, 4.493, 0.239], [0.914, 3.651, 7.351], [2.885, 5.585, 7.066], [3.762, 1.49, 8.832]], "Ti": [[0.953, 3.533, 10.223], [2.939, 0.137, 7.835], [9.969, 4.641, 7.206], [0.294, 0.889, 9.206], [9.31, 3.096, 1.342], [0.966, 6.119, 3.247], [4.092, 2.823, 3.174], [7.64, 9.952, 4.528], [4.302, 6.831, 7.274], [2.936, 8.89, 10.152], [9.13, 6.103, 10.274], [9.999, 1.291, 3.437], [2.348, 0.199, 2.116], [5.117, 0.617, 10.146], [3.918, 9.736, 5.15], [6.603, 9.668, 7.534], [0.149, 1.957, 6.309]]}}, "structure_relaxed_by_dft": {"cubic_cell_side_angstrom": 10.596, "positions_angstrom": {"Hf": [[2.36, 3.972, 5.794], [6.026, 7.393, 4.66], [8.697, 7.463, 2.502], [8.429, 4.45, 4.27], [6.847, 4.919, 7.269], [7.988, 0.029, 1.211], [0.022, 8.693, 0.082], [5.725, 2.034, 6.054], [5.206, 9.328, 2.006], [4.207, 6.031, 1.698], [4.231, 3.514, 8.744], [6.482, 3.76, 0.89], [0.455, 9.327, 4.896], [1.608, 6.197, 8.623], [9.021, 7.616, 7.245], [6.24, 7.355, 9.93], [8.054, 2.112, 8.861]], "O": [[10.356, 8.854, 6.642], [9.4, 9.184, 1.6], [6.506, 0.598, 8.805], [9.685, 5.799, 3.323], [1.7, 7.39, 10.273], [3.58, 4.115, 4.249], [1.59, 9.866, 9.111], [9.602, 3.441, 5.757], [4.007, 3.058, 6.763], [7.163, 8.941, 2.617], [3.805, 10.324, 0.702], [9.909, 2.563, 9.865], [5.154, 2.643, 10.378], [7.322, 8.432, 5.962], [4.179, 9.808, 9.006], [2.57, 4.481, 9.552], [4.542, 0.173, 6.586], [9.117, 8.775, 4.182], [5.639, 6.014, 6.004], [6.879, 3.628, 5.49], [2.784, 1.966, 2.224], [1.637, 9.446, 1.014], [1.224, 5.202, 4.74], [9.915, 0.586, 5.202], [7.712, 2.031, 0.303], [3.086, 7.677, 8.369], [4.848, 7.363, 2.986], [10.579, 5.054, 9.364], [5.129, 5.418, 8.379], [1.454, 2.258, 5.133], [7.315, 6.25, 3.663], [9.5, 1.304, 7.79], [7.1, 0.451, 6.066], [1.543, 1.774, 10.255], [4.958, 1.705, 4.27], [6.248, 3.016, 7.97], [9.744, 1.289, 1.568], [9.877, 7.551, 9.168], [5.672, 5.542, 0.271], [2.246, 9.915, 5.872], [0.367, 3.928, 1.226], [10.151, 6.825, 1.05], [9.605, 10.417, 10.044], [1.371, 1.139, 7.576], [5.664, 8.04, 8.038], [0.898, 0.116, 3.269], [8.493, 5.749, 6.195], [1.059, 7.798, 3.772], [7.672, 3.611, 2.514], [7.686, 6.349, 8.71], [5.954, 0.62, 1.506], [8.019, 9.111, 8.302], [6.407, 9.295, 0.131], [8.148, 0.653, 3.279], [2.346, 5.755, 2.054], [4.96, 4.128, 2.166], [5.723, 9.561, 4.306], [4.374, 7.763, 0.487], [7.755, 7.078, 0.652], [9.84, 3.071, 3.317], [0.162, 6.299, 7.16], [8.493, 3.938, 8.108], [4.171, 8.015, 5.674], [3.498, 9.902, 3.228], [8.324, 4.484, 0.239], [0.912, 3.622, 7.36], [2.869, 5.58, 7.045], [3.737, 1.499, 8.819]], "Ti": [[0.962, 3.519, 10.202], [2.933, 0.127, 7.821], [9.954, 4.621, 7.202], [0.278, 0.89, 9.198], [9.302, 3.105, 1.346], [0.963, 6.079, 3.247], [4.069, 2.839, 3.176], [7.641, 9.947, 4.509], [4.277, 6.837, 7.238], [2.926, 8.853, 10.141], [9.122, 6.094, 10.244], [10.002, 1.296, 3.42], [2.347, 0.201, 2.097], [5.083, 0.628, 10.114], [3.917, 9.752, 5.13], [6.604, 9.642, 7.517], [0.134, 1.935, 6.304]]}}, "run_times": ["melt and quench on the learned potential PET-MAD-S 1.6, 6 runs (102 atoms): 5,687 to 14,822 s each on 4 vCPUs (Intel Xeon).", "r²SCAN+rVV10 relaxation in VASP, 6 runs (102 atoms): 399 to 1,999 s each on 16 vCPUs (AMD EPYC, Intel Xeon).", "r²SCAN response to a field in VASP, 4 runs (102 atoms): 1,159 to 2,016 s each on 16 vCPUs (AMD EPYC, Intel Xeon).", "r²SCAN+rVV10 force constants in VASP, 4 runs (102 atoms): 757 to 1,000 s each on 16 vCPUs (AMD EPYC, Intel Xeon).", "r²SCAN+rVV10 elastic constants in VASP, 6 runs (102 atoms): 985 to 2,666 s each on 16 vCPUs (AMD EPYC, Intel Xeon).", "HSE06 levels in VASP, 4 runs (102 atoms): 201 to 255 s each on 16 vCPUs (AMD EPYC, Intel Xeon).", "r²SCAN optical spectrum in VASP, 4 runs (102 atoms): 689 to 934 s each on 16 vCPUs (AMD EPYC, Intel Xeon)."]}